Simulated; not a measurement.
{"fragment": "SiH3Cl", "formula": "SiH3Cl", "covered_by": "I*, 7 in the cell, or 5.6 a nm²", "face": "tetragonal MoSi₂(112)", "about": "Part of a network of reactions for the thermal atomic layer deposition of MoSi2 on itself. The slab was cut from the crystal at rev-vdW-DF2's lattice (a = 3.215, c = 7.867 Å), and is 8.3 Å thick, with its lowest 57% of atoms held and Si outermost. In rev-vdW-DF2 it had the lowest surface energy of 19 endings of 9 low-index faces that aren't polar, each in its smallest cell, at chemical potentials midway between those of the film's equilibria with its two neighbouring solids. In rev-vdW-DF2's tests of this slab with Cl, CO and an adatom, a finer k-mesh than the energies' moved an energy of adsorption by up to 0.02 eV (1.8%), a wider cell (where the site was the same) by 0.03 eV (2.3%), and more held layers by 0.09 eV (7.4%), where the percentages are of those energies' mean size. Its outer atoms shift off their symmetric places, in patterns that lie within 0.02 eV a cell of one another. The film is taken to be this form of the crystal, though it may grow in another, or be amorphous.", "method": "Plane-wave PAW DFT in our DFT code. rev-vdW-DF2 made the structures and vibrations, from starts that learned potentials proposed, and r²SCAN+rVV10, optB88-vdW and RPBE are single points on those structures. optB88-vdW is close kin to rev-vdW-DF2, so their agreement shows little. RPBE has no dispersion, so it binds large fragments too weakly, to the slab and to each other. A star marks what is adsorbed. Energies are electronic, with no zero-point energy unless they say so. PET-MAD ran with D3 dispersion. The slab is Mo24Si60, with its lowest 48 atoms held, in a cell of 1.24 nm² by 30 Å, with a dipole correction. Its k-mesh is 2×2 shifted for structures and 3×3 for energies, which are extrapolated from a Gaussian smearing of 0.2 eV. Each energy had a search for lower electronic states. rev-vdW-DF2's also tested for a magnet, and the other methods have spin only where it found one. In a bond or a structure the slab's atoms are marked (s) and the layer's (l), and z is from the slab's highest atom under the layer alone. Atoms count as bonded within 1.22 times the sum of their covalent radii plus 0.1 Å, and hollows of different stacking aren't told apart. Wavenumbers are with the slab held still, so by the reduced mass the stretch of a bond to one of its atoms is too low, by up to about half where that atom is much the lighter. The layer is held still too, so the stretch of a heavy atom's bond to one of its light atoms can be several times too low. The layer's copies are spectators, and whatever the equation names is added to them. Every structure has that same count, which stay whole on the slab but are arranged anew, and its energy is taken against the layer alone, as its own search arranged it, which needn't be the lowest way. What is added can squeeze the spectators into the rest of a small cell, which can cost more than on a wide face at this coverage. Only a metal atom that is added, bare or in a complex, may bond to spectators, and not if one of its ligands is their like. Any other bond to one counts as another species, and so as another step. Whether such a layer would form, or last at a process's temperature, isn't tested here.", "the_layer_alone_in_rev-vdW-DF2": {"copies_by_their_bonds": {"I to 1 Si": 6, "I to 1 Mo and 2 Si": 1}, "it_rebuilds_the_face": "It moves atoms of the slab by up to about 1.0 Å."}, "known_errors": ["Against 9 binding energies of H, O and small molecules on Ru, Rh and Ir, derived from measurements, the mean absolute error was 0.33 eV (29% of the mean size) in rev-vdW-DF2, 0.49 (43%) in r²SCAN+rVV10, 0.33 (29%) in optB88-vdW and 0.29 (25%) in RPBE. In rev-vdW-DF2, all of them were too strong. RPBE's error is mostly that of NH₃ and two alkanes, which it binds too weakly or not at all. In rev-vdW-DF2, 7 differences between them of over 0.2 eV (0.61 on average) were 25% off, and 100% had the right sign. So rev-vdW-DF2 missed our pass mark (0.2 eV and 25%, with differences under 50% off and 85% right in sign). Trends between faces are barely tested. No measured case had a halogen, a precursor or a large ligand, or was on Mo or a compound.", "That check is of clean faces. Among spectators only two values were checked, water's binding among O on Ru and CO's barrier to burning among O on Rh (with 0.44 of a layer, against the measured 0.5), and the mean absolute error was 0.18 eV (20% of the mean size) in rev-vdW-DF2, 0.33 (37%) in r²SCAN+rVV10, 0.18 (21%) in optB88-vdW and 0.27 (30%) in RPBE. These are too few for a pass.", "A lower arrangement may exist. A fragment that is no step's reactant has seldom had such a start.", "Of 161 random states and tops on covered faces, a search twice as long from another seed found one lower by over 0.1 eV for 29 (18%), by 1.12 eV at most, and only a higher one for 25. It found one for 1 of the 2 that had none.", "In 14 random cases with no spin in the narrower cells, VASP's r²SCAN+rVV10 gave the saddles' heights over their two ends within 0.008 eV of this program's on average (1.0% of their mean size), and 0.04 eV at worst."], "search": "The learned potential PET-MAD relaxed 112 starts, and then 64 changes to the lowest. The starts brought the free molecule down onto the layer or into a hole in it, or took its poses from the clean face, so a lower form may lie behind a barrier. Some were set aside, as one of the slab's atoms left its site (8 starts); it bonded to a spectator (4 starts). Another learned potential relaxed the lowest again. DFT relaxed 6 of the proposed structures.", "reaction": "SiH3Cl(g) → SiH3Cl*", "its_energy_eV": {"covered": {"rev-vdW-DF2": -0.21, "r²SCAN+rVV10": -0.22, "optB88-vdW": -0.29, "RPBE": 0.09, "range": "0.38 eV, 188% of their mean size (0.08 eV without RPBE)", "signs": "differ, but only by RPBE's"}, "clean": {"rev-vdW-DF2": -0.34, "r²SCAN+rVV10": -0.35, "optB88-vdW": -0.4, "RPBE": 0.14}}, "rise_from_the_clean_face_eV": {"rev-vdW-DF2": 0.13, "r²SCAN+rVV10": 0.13, "optB88-vdW": 0.11, "RPBE": -0.05, "range": "0.18 eV, 171% of their mean size (0.02 eV without RPBE)", "signs": "differ, but only by RPBE's"}, "in_rev-vdW-DF2": {"bonded": "it lies clear of the slab", "bonded_on_the_clean_face": "no bond to the slab", "bonds_to_the_slab_Å": "none, and the nearest contact is 5.09 Å", "own_bonds_Å": {"Si1–H2": 1.49, "Si1–H3": 1.49, "Si1–H4": 1.49, "Si1–Cl5": 2.07}, "bader_charge_e": -0.01, "bader_charges_e": {"Si1": 2.69, "H2": -0.64, "H3": -0.65, "H4": -0.65, "Cl5": -0.76}, "work_function_eV": {"the_layer_alone": 5.22, "with_it": 5.24}, "wavenumbers_cm-1": "17 22 36 41 59 101 518 637 638 909 921 928 2173 2186 2194", "to_the_nearest_spectators_Å": ["H3–I(l) 3.48", "Cl5–I(l) 4.01", "Cl5–I(l) 4.13"], "structure_Å": "Si1 0.00 0.00 5.22; H2 0.46 0.64 6.48; H3 -0.18 1.02 4.15; H4 0.96 -1.05 4.78; Cl5 -1.83 -0.89 5.58; I(l) -1.00 3.84 2.28; I(l) -0.98 -2.99 2.27; I(l) -3.94 0.35 2.25"}, "notes_on_the_results": {"doubts": ["SiH3Cl*, with the layer, moves an atom of the slab by about 0.97 Å, so it doesn't simply lie on the face as that was cut."]}, "run_times": ["a search for a fragment's layers with the learned potential PET-MAD (102 atoms): 2,400 s on 16 vCPUs (AMD EPYC).", "anneals by molecular dynamics, and relaxations with a learned potential, and not DFT (91 atoms): 99 s on one shared H100.", "relaxations with a learned potential, and not DFT, 2 runs (91 to 96 atoms): 2 s each on one shared H100.", "rev-vdW-DF2 relaxation of a slab in our DFT code, 10 runs (91 to 96 atoms): 82 to 507 s each on 16 vCPUs (AMD EPYC, Intel Xeon).", "rev-vdW-DF2 single point on a slab in our DFT code, with a search for lower electronic states, 4 runs (91 to 96 atoms): 71 to 1,027 s each on 16 vCPUs (AMD EPYC, Intel Xeon).", "a search for a fragment's poses with the learned potential PET-MAD (89 atoms): 198 s on 16 vCPUs (AMD EPYC).", "a search for a fragment's poses among spectators with the learned potential PET-MAD (96 atoms): 881 s on 16 vCPUs (Intel Xeon).", "r²SCAN+rVV10 single point on a slab in our DFT code, with a search for lower electronic states, 2 runs (91 to 96 atoms): 212 to 494 s each on 16 vCPUs (Intel Xeon).", "optB88-vdW single point on a slab in our DFT code, with a search for lower electronic states, 2 runs (91 to 96 atoms): 146 to 176 s each on 16 vCPUs (Intel Xeon).", "RPBE single point on a slab in our DFT code, with a search for lower electronic states, 2 runs (91 to 96 atoms): 75 to 129 s each on 16 vCPUs (Intel Xeon).", "rev-vdW-DF2 force constants of an adsorbate by finite differences in our DFT code (96 atoms): 1,501 s on 16 vCPUs (Intel Xeon)."]}